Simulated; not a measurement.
{"formula": "Ta6S", "space_group": "P-1", "property": "surface energy and work function", "of": {"face": "(0 1 0)", "termination": "Ta, with Ta at 0.34 Å and S at 0.78 Å beneath it as cut"}, "method": {"name": "r²SCAN on a slab", "program": "dft", "known_error": "In our r²SCAN tests, work functions were 0.2 eV too low on average and up to 0.7 (37 faces of 16 crystals), and five elements' mean surface energies within 21% of measurement; compounds' are untested."}, "notes": ["The surface stress is rough: in our test on one face of a metal, it went from 0.8 to 1.9 N/m with the mesh and the thickness.", "The cut breaks 40.8 Ta–Ta (2.73 to 3.58 Å) and 10.2 Ta–S (2.46 to 2.49 Å) bonds per nm², for the two new faces together.", "The slab is bare and stoichiometric. A learned potential (PET-OMat) chose its cut and starting positions, from which r²SCAN relaxed it. A reconstruction may have been missed, and no other thickness was tried.", "The values leave out spin–orbit coupling."], "structure": {"cell": {"a": 5.246, "b": 7.547, "c": 7.548, "alpha": 113.9, "beta": 98.35, "gamma": 109.03}, "sites": [["Ta", "1a", 0, 0, 0], ["Ta", "1d", 0.5, 0, 0], ["Ta", "2i", 0.0022, 0.3707, 0.2949], ["Ta", "2i", 0.1498, 0.721, 0.1501], ["Ta", "2i", 0.2284, 0.0641, 0.6911], ["Ta", "2i", 0.441, 0.2262, 0.4092], ["Ta", "2i", 0.4719, 0.4248, 0.1362], ["S", "2i", 0.0734, 0.3001, 0.585]], "relaxed_in": "r²SCAN", "starting_structure": "a measured one from the Crystallography Open Database", "slab": {"atoms": 28, "thickness_A": 12.5, "surface_cell": {"a": 5.25, "b": 7.55, "gamma": 81.6}}}, "values": {"surface_energy_J_per_m2": 2.23, "work_function_eV": 3.8, "tensile_surface_stress_averaged_over_directions_N_per_m": 2.0, "outer_atoms_move_out_from_slab_middle_A": {"Ta": -0.26}}, "ground_state": {"method": "r²SCAN", "program": "dft", "energy_above_hull_meV_per_atom": 0, "magnetic_order": "none"}, "run_times": {"this_property": ["The learned potential PET-OMat, first guess at the structure, which DFT may not use (14 atoms): 12 s on 4 vCPUs (AMD EPYC).", "The learned potential PET-OMat, screening and relaxations of candidate slabs, 3 runs (at most 112 atoms): from 47 s (1 face) to 3.6 min (13 faces) on 16 vCPUs (Intel Xeon), summing to 5.2 min.", "r²SCAN relaxation in a fixed cell, 3 runs (28 atoms, 35 k-points, cell with vacuum): from 2.4 min (7 steps) to 3.0 min (5 steps) on 16 vCPUs, summing to 7.8 min.", "r²SCAN single point, 6 runs: from 30 s (14 atoms, 968 k-points) to 94 s (28 atoms, 88 k-points, cell with vacuum) on 16 vCPUs, summing to 5.4 min.", "Together these used 4.9 vCPU-hours.", "These runs were for 3 cuts of its faces together."]}}